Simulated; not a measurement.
{"formula": "C20H22F6S2Sb", "space_group": "P-1", "property": "electric field gradients and quadrupole couplings", "method": {"name": "r²SCAN+rVV10", "program": "dft", "known_error": "In our tests on 74 crystals, none a known magnet or with a U, 83 quadrupole couplings lay typically 10% from the measured ones, but small ones can be far off, and in four salts with nearly degenerate d orbitals Fe's Mössbauer splittings were mostly 1.6 to 3 times too large."}, "notes": ["The gradients are for atoms at rest. Vzz is the tensor's principal value of largest size. A coupling is the size of eQVzz/h, for the isotope's tabulated quadrupole moment Q (Stone, IAEA, INDC(NDS)-0833, 2021). A site's number counts its element's sites in the structure's order.", "Spin–orbit coupling is left out, which can move the gradients at and beside Sb. In our tests it moved some heavy elements' by next to nothing, and Bi's in Bi₂Se₃ by over half.", "The gradients are those of the magnetic state, whose order, uneven filling of the orbitals or slight distortion can give a site a gradient or an asymmetry that the structure's symmetry forbids. Where it makes a site's atoms differ, the largest is given. An NQR line leaves out the hyperfine field of that order, which would split it.", "Our tests had no ²H. Where water or a CH₃, NH₃ or NH₄ group turns, a measured coupling is an average, and can be far smaller.", "The remaining notes are on the crystal's structure and ground state.", "r²SCAN+rVV10 can choose the wrong magnetic order, or give one to a crystal that really has none."], "caution": "Some of these results are doubtful; see the notes after them.", "structure": {"cell": {"a": 7.299, "b": 8.356, "c": 9.589, "alpha": 100.79, "beta": 112.06, "gamma": 106.64}, "sites": [["C", "2i", 0.0779, 0.4684, 0.5368], ["C", "2i", 0.1125, 0.3224, 0.4685], ["C", "2i", 0.2876, 0.3033, 0.5758], ["C", "2i", 0.2603, 0.5703, 0.2268], ["C", "2i", 0.3922, 0.1753, 0.5655], ["C", "2i", 0.3903, 0.4342, 0.7268], ["C", "2i", 0.3936, 0.0905, 0.6955], ["C", "2i", 0.373, 0.715, 0.3926], ["C", "2i", 0.4185, 0.5774, 0.1539], ["C", "2i", 0.5065, 0.2358, 0.8611], ["Sb", "1a", 0, 0, 0], ["H", "2i", 0.0136, 0.2391, 0.3448], ["H", "2i", 0.125, 0.5912, 0.1445], ["H", "2i", 0.199, 0.4386, 0.2345], ["H", "2i", 0.2289, 0.0119, 0.6679], ["H", "2i", 0.3095, 0.0764, 0.4467], ["H", "2i", 0.288, 0.8033, 0.3939], ["H", "2i", 0.3405, 0.4726, 0.0389], ["H", "2i", 0.3518, 0.7793, 0.059], ["H", "2i", 0.3739, 0.6564, 0.4853], ["H", "2i", 0.3982, 0.2253, 0.9155], ["H", "2i", 0.4764, 0.0002, 0.6951], ["S", "2i", 0.2687, 0.5787, 0.7369], ["F", "2i", 0.0104, 0.1738, 0.8978], ["F", "2i", 0.1548, 0.9135, 0.9059], ["F", "2i", 0.2608, 0.1586, 0.1801]], "relaxed_in": "r²SCAN+rVV10", "starting_structure": "a measured one from the Crystallography Open Database"}, "values": {"sites": {"C1": {"Vzz_1e21_V_per_m2": -2.39, "asymmetry": 0.16}, "C2": {"Vzz_1e21_V_per_m2": 2.56, "asymmetry": 0.49}, "C3": {"Vzz_1e21_V_per_m2": 2.84, "asymmetry": 0.24}, "C4": {"Vzz_1e21_V_per_m2": -1.19, "asymmetry": 0.94}, "C5": {"Vzz_1e21_V_per_m2": -0.74, "asymmetry": 0.8}, "C6": {"Vzz_1e21_V_per_m2": -3.22, "asymmetry": 0.69}, "C7": {"Vzz_1e21_V_per_m2": -0.9, "asymmetry": 0.78}, "C8": {"Vzz_1e21_V_per_m2": -0.87, "asymmetry": 0.81}, "C9": {"Vzz_1e21_V_per_m2": -0.96, "asymmetry": 0.91}, "C10": {"Vzz_1e21_V_per_m2": 1.17, "asymmetry": 0.98}, "Sb": {"Vzz_1e21_V_per_m2": 0.95, "asymmetry": 0.86, "Vzz_axis": "at 19° to its shortest bond (to F)", "isotope": "121Sb", "quadrupole_coupling_size_MHz": 12.5, "highest_NQR_line_MHz": 3.39}, "H1": {"Vzz_1e21_V_per_m2": 2.75, "asymmetry": 0.06, "isotope": "2H", "quadrupole_coupling_size_MHz": 0.19, "highest_NQR_line_MHz": 0.146}, "H2": {"Vzz_1e21_V_per_m2": 2.73, "asymmetry": 0.02, "isotope": "2H", "quadrupole_coupling_size_MHz": 0.189, "highest_NQR_line_MHz": 0.143}, "H3": {"Vzz_1e21_V_per_m2": 2.77, "asymmetry": 0.02, "isotope": "2H", "quadrupole_coupling_size_MHz": 0.191, "highest_NQR_line_MHz": 0.144}, "H4": {"Vzz_1e21_V_per_m2": 2.8, "asymmetry": 0.01, "isotope": "2H", "quadrupole_coupling_size_MHz": 0.193, "highest_NQR_line_MHz": 0.146}, "H5": {"Vzz_1e21_V_per_m2": 2.74, "asymmetry": 0.02, "isotope": "2H", "quadrupole_coupling_size_MHz": 0.189, "highest_NQR_line_MHz": 0.143}, "H6": {"Vzz_1e21_V_per_m2": 2.78, "asymmetry": 0.02, "isotope": "2H", "quadrupole_coupling_size_MHz": 0.192, "highest_NQR_line_MHz": 0.145}, "H7": {"Vzz_1e21_V_per_m2": 2.74, "asymmetry": 0.02, "isotope": "2H", "quadrupole_coupling_size_MHz": 0.189, "highest_NQR_line_MHz": 0.143}, "H8": {"Vzz_1e21_V_per_m2": 2.72, "asymmetry": 0.02, "isotope": "2H", "quadrupole_coupling_size_MHz": 0.188, "highest_NQR_line_MHz": 0.142}, "H9": {"Vzz_1e21_V_per_m2": 2.79, "asymmetry": 0.02, "isotope": "2H", "quadrupole_coupling_size_MHz": 0.193, "highest_NQR_line_MHz": 0.145}, "H10": {"Vzz_1e21_V_per_m2": 2.75, "asymmetry": 0.03, "isotope": "2H", "quadrupole_coupling_size_MHz": 0.19, "highest_NQR_line_MHz": 0.144}, "H11": {"Vzz_1e21_V_per_m2": 2.72, "asymmetry": 0.02, "isotope": "2H", "quadrupole_coupling_size_MHz": 0.188, "highest_NQR_line_MHz": 0.142}, "S": {"Vzz_1e21_V_per_m2": 17.1, "asymmetry": 0.61, "isotope": "33S", "quadrupole_coupling_size_MHz": 28.6, "highest_NQR_line_MHz": 15.2}, "F1": {"Vzz_1e21_V_per_m2": 15.1, "asymmetry": 0.01}, "F2": {"Vzz_1e21_V_per_m2": 14.9, "asymmetry": 0.02}, "F3": {"Vzz_1e21_V_per_m2": 15.1, "asymmetry": 0.01}}}, "ground_state": {"method": "r²SCAN+rVV10", "program": "dft", "energy_above_hull_meV_per_atom": 110, "magnetic_order": "ferromagnetic", "kind_of_order_is_decided_in_this_method": false}, "notes_on_the_results": {"notes": ["By Löwdin's projections, Sb's p orbital along the axis of Vzz holds 0.49 electrons, and the two across it 0.49 each on average. These counts move charge from anions to cations, so they compare only between sites with like neighbours, and to about 0.03 electron. In our tests an imbalance of under 0.2 electron followed the gradient poorly.", "Where the asymmetry is near 1, Vzz's sign and axis say little.", "The remaining notes are on the crystal's structure and ground state.", "The magnetic order is undecided, since no order with opposed spins was tried.", "Where a spin is spread over several atoms, as here, the gap in r²SCAN+rVV10 was typically about half of HSE06's in our tests."]}, "run_times": {"this_property": ["r²SCAN+rVV10 single point with electric field gradients (51 atoms, 80 k-points, spin-polarised): 76 s on 16 vCPUs (AMD EPYC).", "r²SCAN+rVV10 single point (51 atoms, 80 k-points, spin-polarised): 83 s on 16 vCPUs (AMD EPYC).", "Together these used 42 vCPU-minutes."]}}